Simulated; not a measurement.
{"formula": "Ba2YNbO6", "space_group": "Fm-3m", "property": "lattice thermal conductivity", "of": {"temperature_K": 300}, "method": {"name": "harmonic phonons by finite displacements in r²SCAN", "program": "Our DFT code for the forces and phonopy 4.13 for the interpolation, with our own scripts for the force constants and sums", "known_error": "In our tests of r²SCAN, 11 of 136 crystals with a measured structure had an imaginary mode, and in 7 crystals whose lowest mode was at 20i to 73i cm⁻¹, VASP's lay within 9 cm⁻¹ of it."}, "notes": ["The remaining notes are on the crystal's structure and ground state.", "In a wide-gap oxide of Ti, V, Nb, Ta, Mo or W, the gap in r²SCAN is typically 0 to 15% below the measured edge of absorption, by our tests."], "caution": "Some of these results are doubtful; see the notes after them.", "values": {"conductivity_W_per_m_K": null}, "structure": {"cell": {"a": 8.46}, "sites": [["Ba", "8c", 0.25, 0.25, 0.25], ["Y", "4a", 0, 0, 0], ["Nb", "4b", 0.5, 0.5, 0.5], ["O", "24e", 0.2641, 0, 0]], "relaxed_in": "r²SCAN", "starting_structure": "a measured one from the Crystallography Open Database"}, "ground_state": {"method": "r²SCAN", "program": "our DFT code", "energy_above_hull_meV_per_atom": 0, "magnetic_order": "none"}, "notes_on_the_results": {"notes": ["No conductivity was calculated, since the Boltzmann equation needs every phonon to be real.", "There are imaginary modes at 4 of the 8 wavevectors that were calculated. The lowest calculated mode is 79i cm⁻¹ at Γ. It has 100% of its kinetic energy on O. O moves furthest. So the crystal would distort at 0 K, unless zero-point motion prevents it. Heat can make such a structure stable, which harmonic phonons can't show."]}, "run_times": {"this_property": ["Our DFT code, r²SCAN single point, 13 runs: from 4 s (10 atoms, 4×4×4 k-mesh) to 21 s (20 atoms, 32 k-points) on 4 vCPUs (AMD EPYC), summing to 3.2 min.", "Our DFT code, r²SCAN single point, 25 runs (40 atoms, 16 k-points): 12 to 18 s each on 16 vCPUs (AMD EPYC), summing to 6.2 min.", "Our DFT code, r²SCAN DFPT permittivity and Born charges with their ground state (10 atoms, 4×4×4 k-mesh, 4×4×4 k-mesh for the density and further k-points of its own for the field's response): 11 s on 4 vCPUs (AMD EPYC).", "phonopy, phonon spectrum and thermal properties from given force constants (10 atoms): 2 s on 4 vCPUs (Intel Xeon).", "phonopy, phonon density of states from given force constants (10 atoms): 4 s on 4 vCPUs (Intel Xeon).", "Together these used 1.9 vCPU-hours."]}}